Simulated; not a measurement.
{"formula": "La3Sc5O12", "space_group": "Ia-3d", "property": "band gap under pressure", "method": {"name": "r²SCAN, from cells of slightly less and more volume with the shape and atoms relaxed, at 0 K", "program": "dft", "known_error": "In our tests of r²SCAN on nine mostly stiff crystals without moments, the gap's dE/d ln V was on average 1.0 eV from the measured one and its dE/dP 7 meV per GPa, though a soft crystal's error per GPa can be many times that."}, "notes": ["The remaining notes are on the crystal's structure and ground state.", "The gap in r²SCAN is typically 20 to 30% too narrow, by our tests."], "caution": "Some of these results are doubtful; see the notes after them.", "values": {"gap_slope_with_pressure_meV_per_GPa": -4.1, "gap_slope_with_log_volume_eV": 0.55, "least_direct_gap_slope_with_log_volume_eV": 0.55, "hydrostatic_bulk_modulus_GPa": 135}, "structure": {"cell": {"a": 13.16}, "sites": [["La", "24c", 0.125, 0, 0.25], ["Sc", "16a", 0, 0, 0], ["Sc", "24d", 0.375, 0, 0.25], ["O", "96h", 0.0269, 0.0541, 0.6503]], "relaxed_in": "r²SCAN", "starting_structure": "a calculated one from the Alexandria database"}, "ground_state": {"method": "r²SCAN", "program": "dft", "energy_above_hull_meV_per_atom": 81, "band_gap_eV": 4.17, "magnetic_order": "none"}, "notes_on_the_results": {"notes": ["With 2% less and more volume (steps of 0.02 in ln V), and the shape and atoms relaxed, the pressure changes by +2.82 and −2.57 GPa, which is a bulk modulus of 135 GPa.", "The r²SCAN gap changes by −13 meV when squeezed and by +9 meV when stretched, so dE/d ln V is 0.55 eV and dE/dP is −4.1 meV per GPa.", "The gap stays direct, so the least direct gap has nearly the same slope.", "A slope of under 1 eV in the volume is within the method's error, so even its sign is unsure."]}, "run_times": {"this_property": ["r²SCAN relaxation in a fixed cell, 3 runs (80 atoms, 32 k-points): from 36 s (2 steps) to 59 s (4 steps) on 16 vCPUs (AMD EPYC), summing to 2.4 min.", "r²SCAN single point with band energies, 6 runs (80 atoms, 2×2×2 k-mesh, bands at 16 k-points): 27 to 37 s each on 16 vCPUs (AMD EPYC), summing to 3.1 min.", "Together these used 88 vCPU-minutes."]}}